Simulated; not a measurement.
{"formula": "UO2(SeO3)", "space_group": "P2_1/m", "property": "refractive index and optical absorption", "method": {"name": "r²SCAN with spin–orbit coupling, by independent particles, with the shift that would give HSE06's gap without the coupling, and without excitons, local fields or phonons", "program": "dft", "known_error": "In our tests it missed 15 measured gaps of compounds of Tl, Pb or Bi by 0.4 eV on average, mostly too low, and eight refractive indices were 4% too high."}, "notes": ["Each transition is smeared by 0.1 eV, which limits how well an onset is placed.", "The onsets share the error of HSE06's gap.", "The remaining notes are on the crystal's structure and ground state.", "Where empty 5f levels set the gap, that in r²SCAN+rVV10 can be far narrower than a hybrid functional's, and we haven't tested it against measurement.", "With spin–orbit coupling a gap in r²SCAN+rVV10 is usually too narrow, so it needn't be nearer the real one than the gap without."], "structure": {"cell": {"a": 4.231, "b": 9.284, "c": 5.282, "beta": 93.17}, "sites": [["U", "2a", 0, 0, 0], ["Se", "2e", 0.3944, 0.25, 0.6739], ["O", "2e", 0.0191, 0.25, 0.782], ["O", "4f", 0.0159, 0.0961, 0.29], ["O", "4f", 0.4991, 0.6041, 0.1406]], "relaxed_in": "r²SCAN+rVV10", "starting_structure": "a measured one from the Crystallography Open Database"}, "values": {"refractive_index_at_long_wavelengths": 1.93, "electronic_permittivity": 3.72, "refractive_index_at_589_nm": 1.97, "refractive_index_at_589_nm_by_polarisation": {"at 37° from c": 1.93, "at 40° from a": 1.98, "along b": 2.0}, "birefringence_at_long_wavelengths": 0.058, "birefringence_at_589_nm": 0.066, "abbe_number": 31, "onset_of_direct_absorption_at_1_per_μm_eV": 3.94, "onset_above_band_gap_eV": 0.17, "onset_of_direct_absorption_at_10_per_μm_eV": 4.66, "direct_absorption_at_589_nm_per_μm": 0, "efficiency_of_an_ideal_solar_cell_0.5_μm_thick_by_direct_absorption_percent": 0.1}, "ground_state": {"method": "r²SCAN+rVV10", "program": "dft", "energy_above_hull_meV_per_atom": 0, "magnetic_order": "none"}, "notes_on_the_results": {"notes": ["Every transition is moved up by 1.76 eV, which without the coupling would make the least direct gap 4.19 eV, as in HSE06. The coupling narrows r²SCAN's least direct gap by 0.39 eV, to 2.04 eV, which the shift makes 3.80 eV. It narrows r²SCAN's band gap by 0.36 eV, and the same change turns the 4.13 eV in HSE06 into 3.77 eV.", "Some polarisation reaches 1 per μm at 3.92 eV, and at 4.02 eV all of them do, a spread of 0.10 eV. The first polarisation lies perpendicular to the bc plane and the last along c, 89° apart.", "Up to 11 eV, the mean ε₂, smoothed, has peaks of 1.7 at 5.3 eV and 4.0 at 9.3 eV.", "Without the coupling, by the same functional and shift, absorption would reach 1 per μm at 4.31 eV, which is 0.18 eV above its band gap of 4.13 eV; the spread between polarisations would be 0.09 eV; the index at 589 nm would be 1.97; the Abbe number would be 31.3; a film's efficiency would be 0.0%.", "Local fields would lower the index and the absorption most for light polarised perpendicular to its layers. In our tests on four layered semiconductors, that index less the one within the layers was 0.2 to 0.6 too high, so a large birefringence may be half the real one, and a small one many times too small or of the wrong sign. With an empty 5f shell, the real absorption can begin far under HSE06's gap. UO₃'s begins about 1 eV under it (Wei et al., Chem. Sci. 16, 6744, 2025), and uranyl salts absorb from 2.5 eV (Skrodzki et al., Sci. Rep. 8, 11629, 2018), though our HSE06 gives UO₂F₂ a gap of 5.0 eV. r²SCAN misplaces the f levels of uranium, so the transitions from or to them are unreliable.", "A uranyl group also absorbs light from about 2.5 eV (Skrodzki et al., 2018, Sci. Rep. 8, 11629), by an excitation within the group, which a band gap leaves out."]}, "run_times": {"this_property": ["r²SCAN single point, 2 runs (14 atoms): 16 s (48 k-points) and 52 s (180 k-points) on 4 vCPUs (AMD EPYC).", "r²SCAN single point with band energies (14 atoms, 48 k-points, bands at 109 k-points): 11 s on 16 vCPUs (AMD EPYC).", "r²SCAN single point with band energies (14 atoms, 48 k-points, bands at 30 k-points): 17 s on 4 vCPUs (AMD EPYC).", "HSE06 single point with band energies (14 atoms, 48 k-points, bands at 1 k-point): 67 s on 16 vCPUs (AMD EPYC).", "r²SCAN+SOC single point with band energies (14 atoms, 48 k-points, with a search for the band edges over many further k-points): 2.6 min on 16 vCPUs (AMD EPYC).", "r²SCAN+SOC single point with independent-particle optics (14 atoms, 72 k-points, 1,944-point k-mesh for the optics, 136 empty bands): 29 min on 32 vCPUs (AMD EPYC).", "r²SCAN single point with independent-particle optics (14 atoms, 72 k-points, 1,944-point k-mesh for the optics, 68 empty bands): 2.9 min on 16 vCPUs (AMD EPYC).", "r²SCAN single point with independent-particle optics (14 atoms, 80 k-points, 68 empty bands): 4.2 min on 4 vCPUs (AMD EPYC).", "Together these used 18 vCPU-hours."]}}